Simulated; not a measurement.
{"material": "amorphous SiO₂/largely crystalline HfO₂ with an oxide layer of 50% Ga and 50% Gd", "family": "dipole layers between amorphous silica and largely crystalline hafnia", "design": {"dopant": "Ga", "codopant": "Gd", "share": 50}, "added_cations_1e14_per_cm2": {"Ga": 3.63, "Gd": 3.63}, "method": "Learned potentials made this structure. NEP89 quenched the two films, and PET-MAD relaxed them, and then, with every mass set to 25 u, melted the middle of the stack at 5000 K, held it at 3200 K for 4.5 ps, cooled it to 1400 K in 9 ps and then to 100 K, and relaxed it. r²SCAN in VASP at 420 eV (PAW, Γ point, dipole correction) then relaxed it for up to 12 steps, towards 0.12 eV/Å. Atoms tagged 0 stayed where the potentials put them, and those tagged 2 moved as one body. A threshold shift is the vacuum step of a blank, which is the same stack with a layer of HfO₂, less this stack's. The learned potential is poor for open 4f shells, so it melted Y in place of Gd, and only the DFT relaxation tells the two apart. There Gd is trivalent, with its 4f electrons held in the core, so their levels are left out of the gap. Our DFT code has no PAW file of Eu, Gd or Yb with 4f in the core, so VASP calculated these cells. The undoped ones are our DFT code's.", "check_against_measurements": "This method missed its check: for six elements, differences between mean shifts were 0.32 V off, where 0.25 was allowed and predicting no change gives 0.44. That supports a large change's direction, and not its size. The other quantities are unchecked. No measured shift was compared for Ga. Measured with Gd alone, in other stacks: about −0.35 V from a cap of unknown dose, though +0.11 V without the gate's silicon overlayer (Caraveo-Frescas et al., Applied Physics Letters, 2012).", "limits": "There is no silicon channel, gate metal or fixed charge, and the layer was put at the interface by hand. The potentials have no explicit long-range electrostatics. PET-MAD's energies favour large dipoles more than r²SCAN's do, so it probably exaggerates differences between layers. The slab's free faces can set its gap. The melt's height is fixed by an assumed volume for each oxide, which the added thickness mostly repeats.", "note": "This is one small glass. Its step scatters from glass to glass by 0.6 to 1.2 V, depending on the layer, so only the mean of many is a prediction. A state's shares are of its weight inside VASP's PAW spheres, and another division would give other shares.", "zero_of_the_shifts": "The blank only adds HfO₂ to HfO₂, which should shift nothing, yet its vacuum step lies 0.26 ± 0.05 V from that of the stack with no layer, for an unknown cause. So the zero of these shifts is unsure by about that much, and those from the blank were mostly more negative than the measured ones. This layer's mean shift is negative from the blank and positive from the stack with no layer, so the calculation doesn't show which way it moves a threshold.", "threshold_shift_of_all_cells_V": {"mean": -0.247, "standard_error": 0.072, "cells": 127, "mean_from_the_stack_with_no_layer": 0.017}, "r2SCAN": {"vacuum_step_hafnia_less_silica_eV": -0.464, "slab_gap_eV": 4.192, "highest_filled_state_shares": {"O": 0.93, "Si": 0.0, "Hf": 0.06, "Ga": 0.0, "Gd": 0.0}, "lowest_empty_state_shares": {"O": 0.35, "Si": 0.07, "Hf": 0.14, "Ga": 0.2, "Gd": 0.23}, "threshold_shift_V": -1.08, "largest_force_left_eV_per_angstrom": 0.582, "dopants": {"Ga": {"effective_coordination_number": 4.3, "oxygen_bond_angstrom": 1.911, "share_of_its_oxygens_on_Si": 0.33, "share_of_its_oxygens_on_Hf": 0.72}, "Gd": {"effective_coordination_number": 5.35, "oxygen_bond_angstrom": 2.313, "share_of_its_oxygens_on_Si": 0.62, "share_of_its_oxygens_on_Hf": 0.38}}, "Si_O_Si_bridges": 41, "oxygens_on_one_Si": 14, "O_O_bonds": 0}, "structure_from_the_learned_potentials": {"cell_angstrom": [10.5, 10.5, 29.0], "elements": "O Si Si Si O O O Si O O O O O O O Si O O Si Si O O Si O O Si O O Si O Si O Si O Si O O O Si O O O O O Si Si O O O Si O O O O Si O O Si O O O O O Si O Si O Si Si Si O O O O O Hf O Hf O O Hf Hf Hf Hf Hf O O O Hf O O O O Hf O Hf O O O O O O O O O O O O O Hf O Hf Hf O Hf Hf O O O O Hf Hf O O O Hf O O Hf O Hf Hf Hf O O O Hf O O O O Hf O O O O O Ga Gd O O Ga O O O Gd O Ga Ga Gd O O O Gd", "tags": "11101010011010101100010010001110100001111110111101101010100001010011101011112111111121212122222122121222122212212221111121112221112222112212212111111111111111111111", "positions_angstrom": [[8.482, 7.17, 12.847], [6.217, 8.576, 10.52], [2.041, 7.112, 12.101], [6.634, 8.382, 7.623], [5.171, 9.228, 13.774], [3.826, 2.789, 8.938], [4.887, 9.327, 10.992], [9.465, 2.589, 8.39], [0.504, 2.255, 7.927], [8.484, 4.36, 12.493], [1.462, 7.476, 10.605], [0.215, 10.23, 7.884], [6.031, 6.941, 10.557], [9.564, 5.928, 6.203], [1.018, 7.831, 13.215], [0.152, 10.073, 6.249], [1.82, 3.507, 14.099], [6.556, 4.816, 14.183], [8.408, 1.641, 5.954], [4.251, 2.934, 7.398], [5.741, 6.997, 7.625], [4.643, 7.27, 15.862], [5.97, 5.375, 7.546], [7.142, 5.053, 6.482], [7.252, 9.045, 11.682], [5.689, 0.572, 6.216], [8.088, 7.968, 7.079], [10.138, 7.206, 8.514], [0.538, 2.538, 10.634], [9.893, 5.97, 11.017], [5.664, 5.362, 10.325], [8.391, 1.663, 7.589], [3.252, 3.707, 10.237], [6.766, 9.087, 9.065], [2.854, 0.858, 6.261], [1.548, 0.157, 5.589], [4.211, 0.313, 5.546], [1.165, 1.036, 10.137], [10.41, 7.245, 10.123], [6.078, 4.499, 11.612], [4.058, 5.134, 10.066], [9.429, 9.844, 12.983], [1.605, 3.65, 10.094], [4.683, 4.481, 7.099], [1.102, 8.087, 14.853], [6.949, 3.882, 12.838], [3.839, 5.095, 14.112], [9.536, 2.565, 9.997], [3.076, 2.492, 6.336], [6.584, 4.023, 15.694], [6.95, 2.335, 13.169], [6.43, 4.784, 8.981], [9.611, 8.521, 10.752], [9.149, 4.119, 7.994], [2.788, 4.305, 13.121], [2.651, 0.53, 7.872], [3.475, 7.768, 12.41], [9.586, 7.378, 6.98], [9.504, 0.503, 5.555], [8.792, 3.213, 5.555], [6.974, 1.133, 5.365], [3.425, 3.38, 11.86], [6.045, 9.573, 6.71], [4.165, 9.271, 12.474], [5.433, 1.809, 7.252], [8.686, 4.574, 6.5], [3.136, 10.473, 12.522], [8.749, 8.664, 12.117], [9.363, 5.75, 12.57], [1.196, 0.878, 8.506], [2.225, 9.272, 14.932], [10.424, 8.464, 6.083], [1.566, 5.094, 19.539], [10.197, 8.704, 15.403], [1.482, 2.616, 19.924], [8.509, 8.378, 16.79], [10.234, 1.24, 21.82], [3.296, 3.831, 19.425], [3.358, 7.842, 17.932], [8.517, 10.489, 19.833], [3.704, 9.174, 16.23], [10.239, 3.927, 19.372], [10.166, 9.164, 19.548], [6.818, 9.09, 19.485], [6.734, 5.019, 23.208], [3.161, 5.334, 17.458], [4.985, 8.971, 23.573], [4.915, 2.63, 20.049], [4.985, 7.603, 22.102], [8.401, 1.025, 15.852], [3.229, 3.768, 21.622], [6.734, 6.487, 21.814], [10.237, 3.768, 21.625], [10.233, 5.017, 23.211], [3.232, 1.239, 21.817], [8.55, 1.172, 18.15], [4.981, 3.722, 23.573], [1.486, 8.968, 23.574], [6.734, 7.647, 17.942], [10.233, 6.487, 21.818], [4.991, 7.834, 19.924], [1.486, 3.721, 23.585], [1.483, 0.91, 23.635], [8.484, 0.914, 23.634], [10.278, 2.464, 17.998], [8.48, 6.166, 23.632], [6.741, 3.766, 21.625], [4.985, 0.912, 23.627], [3.298, 2.269, 18.062], [4.984, 2.353, 22.101], [6.741, 9.016, 21.619], [1.433, 1.174, 18.382], [1.483, 7.602, 22.1], [1.482, 6.164, 23.632], [8.484, 7.604, 22.1], [1.396, 6.558, 18.132], [10.19, 7.797, 17.948], [2.67, 10.183, 17.656], [8.145, 6.629, 15.96], [1.495, 7.816, 19.848], [10.234, 10.264, 23.205], [3.246, 9.201, 19.503], [4.984, 10.312, 19.167], [8.242, 4.845, 18.805], [3.235, 6.488, 21.818], [6.736, 10.268, 23.204], [10.236, 9.017, 21.618], [8.237, 3.852, 15.929], [6.698, 3.656, 19.52], [8.535, 2.644, 19.958], [1.483, 2.355, 22.109], [8.486, 2.357, 22.107], [3.233, 10.264, 23.204], [8.489, 3.722, 23.584], [1.503, 10.392, 19.893], [10.482, 5.147, 17.611], [3.233, 5.016, 23.209], [6.737, 1.238, 21.814], [10.272, 10.459, 17.91], [4.985, 6.164, 23.635], [8.487, 8.971, 23.575], [5.079, 6.534, 18.029], [3.233, 9.016, 21.617], [8.488, 7.947, 20.016], [0.347, 2.357, 12.196], [5.787, 2.655, 15.66], [5.065, 5.031, 19.372], [3.316, 5.828, 15.66], [6.496, 7.318, 14.464], [7.53, 9.915, 17.717], [10.287, 5.424, 13.803], [4.937, 1.268, 17.942], [0.331, 1.067, 14.56], [6.635, 2.101, 18.189], [2.082, 5.529, 12.268], [10.212, 3.239, 14.234], [6.014, 5.078, 16.802], [9.455, 10.395, 14.857], [8.71, 5.252, 17.044], [1.099, 0.323, 12.727], [1.681, 6.875, 15.807], [4.952, 0.19, 16.354], [7.589, 9.08, 15.078], [6.444, 0.797, 14.766]]}, "structure_after_r2SCAN": {"cell_angstrom": [10.5, 10.5, 29.0], "elements": "O Si Si Si O O O Si O O O O O O O Si O O Si Si O O Si O O Si O O Si O Si O Si O Si O O O Si O O O O O Si Si O O O Si O O O O Si O O Si O O O O O Si O Si O Si Si Si O O O O O Hf O Hf O O Hf Hf Hf Hf Hf O O O Hf O O O O Hf O Hf O O O O O O O O O O O O O Hf O Hf Hf O Hf Hf O O O O Hf Hf O O O Hf O O Hf O Hf Hf Hf O O O Hf O O O O Hf O O O O O Ga Gd O O Ga O O O Gd O Ga Ga Gd O O O Gd", "tags": "11101010011010101100010010001110100001111110111101101010100001010011101011112111111121212122222122121222122212212221111121112221112222112212212111111111111111111111", "positions_angstrom": [[8.682, 7.055, 12.72], [6.363, 8.526, 10.536], [2.098, 6.931, 11.774], [6.634, 8.382, 7.623], [5.011, 8.946, 13.612], [3.826, 2.789, 8.938], [5.023, 9.287, 10.906], [9.465, 2.589, 8.39], [0.504, 2.255, 7.927], [8.329, 4.45, 12.008], [1.579, 7.344, 10.296], [0.215, 10.23, 7.884], [6.144, 6.875, 10.665], [9.564, 5.928, 6.203], [1.0, 7.528, 12.849], [0.152, 10.073, 6.249], [2.335, 3.9, 14.302], [6.705, 4.413, 14.008], [8.408, 1.641, 5.954], [4.251, 2.934, 7.398], [5.741, 6.997, 7.625], [4.814, 6.881, 15.48], [5.97, 5.375, 7.546], [7.142, 5.053, 6.482], [7.401, 8.986, 11.704], [5.689, 0.572, 6.216], [8.088, 7.968, 7.079], [10.138, 7.206, 8.514], [0.573, 2.594, 10.656], [10.06, 5.874, 10.892], [5.658, 5.324, 10.326], [8.391, 1.663, 7.589], [3.242, 3.712, 10.163], [6.766, 9.087, 9.065], [2.854, 0.858, 6.261], [1.548, 0.157, 5.589], [4.211, 0.313, 5.546], [1.174, 1.059, 10.134], [10.475, 7.206, 10.066], [5.931, 4.33, 11.539], [4.044, 5.158, 10.03], [9.606, 9.839, 13.003], [1.609, 3.675, 10.001], [4.683, 4.481, 7.099], [1.188, 7.819, 14.447], [7.023, 3.651, 12.55], [4.26, 5.235, 13.531], [9.571, 2.565, 10.007], [3.076, 2.492, 6.336], [6.802, 3.581, 15.458], [7.096, 2.084, 12.706], [6.43, 4.784, 8.981], [9.763, 8.488, 10.774], [9.149, 4.119, 7.994], [3.07, 4.315, 12.883], [2.651, 0.53, 7.872], [3.491, 7.635, 12.068], [9.586, 7.378, 6.98], [9.504, 0.503, 5.555], [8.792, 3.213, 5.555], [6.974, 1.133, 5.365], [3.46, 3.206, 11.728], [6.045, 9.573, 6.71], [4.127, 9.132, 12.25], [5.433, 1.809, 7.252], [8.686, 4.574, 6.5], [3.184, 10.392, 12.237], [8.926, 8.616, 12.175], [9.416, 5.576, 12.374], [1.196, 0.878, 8.506], [2.283, 9.017, 14.447], [10.424, 8.464, 6.083], [1.612, 4.89, 18.918], [10.298, 8.422, 15.021], [1.641, 2.38, 19.19], [8.456, 8.066, 16.171], [10.378, 1.026, 21.083], [3.424, 3.619, 18.745], [3.422, 7.602, 17.335], [8.746, 10.278, 19.163], [3.927, 8.87, 15.576], [10.41, 3.663, 18.72], [10.285, 8.916, 18.828], [6.924, 8.908, 18.819], [6.878, 4.805, 22.472], [3.344, 5.035, 17.003], [5.129, 8.757, 22.836], [5.06, 2.441, 19.291], [5.129, 7.389, 21.366], [8.578, 0.836, 15.38], [3.373, 3.554, 20.886], [6.877, 6.273, 21.077], [10.381, 3.554, 20.889], [10.377, 4.803, 22.474], [3.376, 1.025, 21.08], [8.687, 0.987, 17.545], [5.125, 3.508, 22.836], [1.63, 8.754, 22.838], [6.815, 7.403, 17.373], [10.377, 6.273, 21.081], [5.101, 7.646, 19.246], [1.63, 3.507, 22.848], [1.627, 0.696, 22.898], [8.627, 0.7, 22.897], [10.478, 2.22, 17.24], [8.624, 5.952, 22.895], [6.885, 3.552, 20.888], [5.129, 0.698, 22.89], [3.423, 2.057, 17.35], [5.128, 2.139, 21.365], [6.885, 8.802, 20.883], [1.622, 0.941, 17.606], [1.627, 7.388, 21.363], [1.626, 5.95, 22.896], [8.628, 7.39, 21.364], [1.51, 6.344, 17.541], [10.261, 7.412, 17.352], [2.854, 9.957, 16.953], [8.126, 6.277, 15.421], [1.613, 7.632, 19.176], [10.378, 10.05, 22.469], [3.356, 9.039, 18.808], [5.106, 10.112, 18.533], [8.57, 4.736, 18.383], [3.379, 6.274, 21.081], [6.88, 10.054, 22.468], [10.38, 8.803, 20.882], [8.444, 3.501, 15.709], [6.804, 3.534, 18.76], [8.714, 2.427, 19.218], [1.627, 2.141, 21.372], [8.63, 2.143, 21.37], [3.377, 10.05, 22.468], [8.633, 3.508, 22.847], [1.608, 10.191, 19.127], [10.725, 4.772, 16.77], [3.376, 4.803, 22.472], [6.881, 1.025, 21.078], [10.414, 10.177, 17.076], [5.129, 5.95, 22.898], [8.631, 8.757, 22.839], [5.139, 6.341, 17.583], [3.377, 8.802, 20.881], [8.609, 7.76, 19.306], [0.575, 2.451, 12.241], [5.972, 2.24, 15.296], [5.136, 4.877, 18.94], [3.399, 5.42, 15.179], [6.429, 6.845, 13.898], [7.676, 9.687, 17.103], [10.252, 5.047, 13.606], [5.095, 1.087, 17.255], [0.88, 1.061, 14.655], [6.821, 1.825, 17.642], [2.155, 5.358, 12.023], [10.68, 3.26, 14.753], [6.277, 4.502, 16.73], [10.067, 10.336, 15.017], [8.863, 5.118, 16.606], [1.186, 0.335, 12.583], [1.835, 6.601, 15.327], [5.158, -0.134, 15.805], [7.492, 8.658, 14.57], [6.697, 0.395, 14.191]]}, "run_times": ["melt and quench of 2 cells with the learned potential PET-MAD, 64 runs (164 atoms): 2,057 to 6,006 s each on 4 vCPUs (AMD EPYC, Intel Xeon).", "r²SCAN relaxation in VASP, 128 runs (164 atoms): 803 to 10,857 s each on 16 vCPUs (AMD EPYC, Intel Xeon).", "HSE06 single point in VASP, 4 runs (164 atoms): 1,574 to 2,315 s each on 16 vCPUs (AMD EPYC, Intel Xeon)."]}